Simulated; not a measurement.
{"formula": "K2NaVBr6", "space_group": "Fm-3m", "property": "magnetic ground state among collinear orders", "method": {"name": "r²SCAN+U+rVV10 (U = 1 eV on V)", "program": "dft", "known_error": "On oxides and halides with a U in our tests, it told rightly whether a magnet has a net moment or is an antiferromagnet in 158 of 184, missed measured ordered moments by 0.3 μB on average, and gave an order to 10 of 11 that really have none. Its competing phases and elements may have used any of our builds. Put on one zero, their energies agreed within 0.13 meV per atom in nine of ten, but about one magnetic run in fifty ended in another state."}, "notes": ["The moments are spins alone, and a site's is that within a sphere whose radius is about 0.4 of its atom's shortest bond.", "In our tests on five chlorides and bromides, the gap in r²SCAN with a U was up to 1.5 eV too narrow."], "caution": "Some of these results are doubtful; see the notes after them.", "values": {"magnetic_order": "antiferromagnetic", "kind_of_order_is_decided_in_this_method": false, "net_moment_μB_per_formula_unit": 0.0, "site_moments_μB": {"V": [1.83, -1.83]}, "list_of_orders": [{"order": "the ground state's order (spins opposed in half of the V–V pairs at 7.53 Å)", "energy_meV_per_magnetic_atom": -0.4}, {"order": "spins opposed in 2/3 of the V–V pairs at 7.53 Å", "energy_meV_per_magnetic_atom": -0.3}, {"order": "parallel spins", "energy_meV_per_magnetic_atom": 0}, {"order": "no moments", "energy_meV_per_magnetic_atom": 1983}]}, "structure": {"cell": {"a": 10.654}, "sites": [["K", "8c", 0.25, 0.25, 0.25], ["Na", "4a", 0, 0, 0], ["V", "4b", 0.5, 0.5, 0.5], ["Br", "24e", 0.2622, 0, 0]], "relaxed_in": "r²SCAN+U+rVV10 (U = 1 eV on V)", "starting_structure": "a calculated one from the Alexandria database"}, "ground_state": {"method": "r²SCAN+U+rVV10", "program": "dft", "energy_above_hull_meV_per_atom": 36}, "notes_on_the_results": {"notes": ["By their coarse meshes of k-points, the list's energies can be several meV off.", "The magnetic order is undecided, since the lowest states are too close to rank with confidence. One of them has a net moment of 2.0 μB per formula unit, and the values are for another. Spins are opposed in half of the V–V pairs at 7.53 Å and in all at 10.65 Å. The spins form alternating (111) layers, 6.2 Å apart. With its spins parallel, the net moment is 2.00 μB per formula unit, which counts the spin outside the spheres too. The spins lie 7.5 Å or more apart and hardly couple, so they would be paramagnetic at all but the lowest temperatures.", "This is the lowest state found from four collinear starts. The list's distances and energies, per V, are from rougher runs with fewer k-points, on the structure relaxed from parallel spins. With the full k-points, and relaxed only where that promised a gain, this state lies 0.4 meV per V below parallel spins. Relaxing this order promised next to no gain, so its structure is the one to which the parallel start relaxed. The gap depends on the order: in r²SCAN+U+rVV10 and on the same k-points, another state, with a net moment of 2.0 μB per formula unit, has a gap that is 0.16 eV narrower. In the list, the state at +1983 is a metal.", "The electrons with a U may settle in several states, and this is the lowest that a search found in this cell. The orbitals with a U have less symmetry than the starting structure, and the atoms were free to follow. A run that starts from free atoms' orbitals, with high parallel spins, ends instead in a metal. That lies 42 meV per atom above the lowest state that a search of the orbitals finds, with both on a starting guess that a learned potential had relaxed and DFT hadn't."]}}